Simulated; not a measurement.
{"formula": "ScTi2Fe9", "space_group": "R-3m", "property": "magnetocrystalline anisotropy and orbital moments", "method": {"name": "r²SCAN with spin–orbit coupling, in the projected form, by second variation, summed by tetrahedra, without the spins' canting", "program": "dft", "known_error": "On 20 ferromagnetic metals in our tests, given their measured structures and orders, it had the measured easy direction for 16 and the anisotropy constant within a factor of two for 10, but another order can reverse its sign. r²SCAN has no unique form for spins that can tilt. On 60 random magnets with small cells, in the DFT code but with smearing, older PAW data and coarser k-meshes, the spin–orbit part in its multicollinear form, which we trust less, differed from the projected form's by a median of 21%, and had the other sign for 6."}, "notes": ["In the calculated order, spins are parallel out to 2.47 Å, and opposed in all of the Fe3–Ti pairs at 2.80 Å and in none of the Fe2–Fe2 pairs at 2.81 Å. An element's sites are numbered as they come in the structure. The real crystal's pattern can be another.", "The anisotropy is for 0 K, and includes the dipolar energy. We haven't tested the orbital moments against measurements.", "The remaining notes are on the crystal's structure and ground state.", "r²SCAN puts the magnetic metals Cr, Fe and Co too low in energy beside many of their compounds, so one that has been made can seem unstable, most of all where that element is among its competing phases.", "r²SCAN can give a metal moments that are too large, or that the real one lacks, and can choose the wrong order."], "values": {"anisotropy_constant_MJ_per_m3": -0.53, "anisotropy_energy_meV_per_magnetic_atom": -0.048, "easy_plane_at_right_angles_to": "c", "direction_is_clear_of_the_k_point_error": true, "field_that_turns_it_out_of_the_plane_T": 1.0, "spin_magnetisation_T": 1.26, "orbital_moments_μB": {"spins along c": {"Sc": -0.006, "Ti": -0.02, "Fe1": 0.032, "Fe2": 0.038, "Fe3": 0.04}, "spins along a": {"Sc": -0.002, "Ti": -0.018, "Fe1": 0.041, "Fe2": 0.044, "Fe3": 0.039}}}, "structure": {"cell": {"a": 4.868, "c": 23.662}, "sites": [["Sc", "3a", 0, 0, 0], ["Ti", "6c", 0, 0, 0.1439], ["Fe", "3b", 0, 0, 0.5], ["Fe", "6c", 0, 0, 0.3331], ["Fe", "18h", 0.1653, 0.8347, 0.2482]], "relaxed_in": "r²SCAN", "starting_structure": "a calculated one from the Alexandria database"}, "ground_state": {"method": "r²SCAN", "program": "dft", "energy_above_hull_meV_per_atom": 34, "magnetic_order": "ferrimagnetic"}, "notes_on_the_results": {"notes": ["Spin–orbit coupling is added to the collinear state by second variation. In r²SCAN the spin moments within atomic spheres are Sc −0.50, Ti −1.24, Fe1 2.43, Fe2 2.66, Fe3 2.54 μB. The magnetic atoms are taken to be those of Ti, Fe1, Fe2 and Fe3.", "The spins lie in the plane at right angles to c. Along c they cost 0.048 meV per magnetic atom more, so K = −0.53 MJ/m³.", "In meV per magnetic atom, the energy along a less that along c is made of −0.061 from spin–orbit coupling in second variation with smearing, +0.000 from removing the smearing and +0.013 from the dipolar fields between the atoms (without a sample's shape). Half the change in each element's spin–orbit energy is Sc −0.001, Ti +0.002, Fe −0.062. That splits what two elements cause together equally between them, and would add up to the first part if second order were exact.", "Orbital moments are means over a site's atoms, projected on orthogonalised (Löwdin) atomic orbitals, in second variation, and positive where parallel to the atom's spin.", "As a magnet it has no easy axis, and so no magnetic hardness.", "The dipolar part is summed over the spin density of the run without spin–orbit coupling. It leaves out each atom's field on itself, taking an atom to be all the points that lie nearest to it.", "In its projected form, r²SCAN sees the spin density only along the direction that is being tested, so a tilt of the spins away from that direction has no exchange field. Symmetry lets the spins cant when they lie along some of these directions. The projected form leaves out the energy of that canting, which can exceed the whole anisotropy, and reverse its sign.", "The finest k-mesh has 2,048 points. The directions' energies are summed on it by tetrahedra, which have no smearing but converge more slowly with the k-mesh. The density, the spin and orbital moments and the elements' shares have a Gaussian smearing of 0.1 eV. The PAW data and the cutoff, of 561 eV, are the defaults of the DFT code."]}, "run_times": {"this_property": ["r²SCAN single point (12 atoms, 256 k-points, spin-polarised): 37 s on 4 vCPUs (Intel Xeon).", "NumPy and SciPy, dipolar sum over the spin density: 8 s on 4 vCPUs (Intel Xeon).", "r²SCAN single point with force-theorem magnetic anisotropy, continued from the converged state (12 atoms, 256 k-points, 2,048-point k-mesh for the non-self-consistent bands, spin-polarised): 5.8 min on 4 vCPUs (Intel Xeon).", "Together these used 26 vCPU-minutes."]}}